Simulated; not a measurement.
{"formula": "Sc5Ru4Rh", "space_group": "P4/mmm", "property": "Bader charges", "method": {"name": "r²SCAN, with Bader's analysis of the density", "program": "our DFT code", "known_error": "In our tests on over 100 crystals, our DFT code's and VASP's mean charges of an element differed by 0.01 e in the median, and by about 0.3 e at most, in perchlorates, where our DFT code's match a calculation with all the electrons."}, "notes": ["A Bader charge is not an oxidation state: in a salt it's usually smaller, and in an alloy it also counts how the atoms share the space.", "Our own script averages the atoms' charges, and gives any maximum of the density on a bond between two like atoms of a non-metal or metalloid to those atoms.", "Electrons between the atoms, as in an electride, count as an atom's unless the density has a maximum there."], "values": {"mean_charges_e": {"Sc": 1.5, "Ru": -1.5, "Rh": -1.46}, "mean_basin_volumes_Å3": {"Sc": 10.0, "Ru": 22.6, "Rh": 22.7}}, "structure": {"cell": {"a": 3.195, "c": 15.985}, "sites": [["Sc", "1a", 0, 0, 0], ["Sc", "2g", 0, 0, 0.1992], ["Sc", "2g", 0, 0, 0.3974], ["Ru", "2h", 0.5, 0.5, 0.1002], ["Ru", "2h", 0.5, 0.5, 0.3008], ["Rh", "1d", 0.5, 0.5, 0.5]], "relaxed_in": "r²SCAN", "starting_structure": "a calculated one from the Alexandria database"}, "ground_state": {"method": "r²SCAN", "program": "our DFT code", "energy_above_hull_meV_per_atom": 3, "magnetic_order": "none"}, "run_times": {"this_property": ["Our DFT code, r²SCAN single point with Bader charges (10 atoms, 512 k-points): 25 s on 4 vCPUs (AMD EPYC)."]}}